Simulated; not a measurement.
{"formula": "YSc3(BO3)4", "space_group": "R32", "property": "Bader charges", "method": {"name": "r²SCAN, with Bader's analysis of the density", "program": "our DFT code", "known_error": "In our tests on over 100 crystals, our DFT code's and VASP's mean charges of an element differed by 0.01 e in the median, and by about 0.3 e at most, in perchlorates, where our DFT code's match a calculation with all the electrons."}, "notes": ["A Bader charge is not an oxidation state: in a salt it's usually smaller, and in an alloy it also counts how the atoms share the space.", "Our own script averages the atoms' charges, and gives any maximum of the density on a bond between two like atoms of a non-metal or metalloid to those atoms.", "The remaining notes are on the crystal's structure and ground state.", "The gap in r²SCAN is typically 20 to 30% too narrow, by our tests."], "structure": {"cell": {"a": 9.745, "c": 7.873}, "sites": [["Y", "3a", 0, 0, 0], ["Sc", "9d", 0.5451, 0, 0], ["B", "3b", 0, 0, 0.5], ["B", "9e", 0.4544, 0, 0.5], ["O", "9e", 0.5948, 0, 0.5], ["O", "9e", 0.8593, 0, 0.5], ["O", "18f", 0.0166, 0.2054, 0.1755]], "relaxed_in": "r²SCAN", "starting_structure": "a calculated one from the Alexandria database"}, "values": {"mean_charges_e": {"Y": 2.34, "Sc": 2.18, "B": 2.42, "O": -1.55}, "mean_basin_volumes_Å3": {"Y": 13.4, "Sc": 8.4, "B": 1.5, "O": 14.3}}, "ground_state": {"method": "r²SCAN", "program": "our DFT code", "energy_above_hull_meV_per_atom": 18, "magnetic_order": "none"}, "run_times": {"this_property": ["Our DFT code, r²SCAN single point with Bader charges (20 atoms, 176 k-points): 43 s on 4 vCPUs (AMD EPYC)."]}}